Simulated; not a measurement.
{"formula": "Ba2InGaS5", "space_group": "Cmc2_1", "property": "lattice thermal conductivity", "of": {"temperature_K": 300}, "method": {"name": "the phonons' Boltzmann equation with three-phonon, four-phonon and isotope scattering, and wave-like tunnelling between branches, on forces from r²SCAN+rVV10", "program": "The DFT code, phono3py 4.13 and FourPhonon 1.3, with our own scripts for the force constants", "known_error": "In our test of r²SCAN near 300 K on 7 crystals with such strongly damped phonons, it was typically a factor of 1.4 from the measured value, and mostly too low."}, "notes": ["The crystal is taken as perfectly ordered, and any mixing of its elements on one kind of site, as in a solid solution, would usually lower the conductivity, and greatly if their masses differ widely.", "The conductivity is a mean over directions, for the perfect lattice as it is at 0 K, whether or not that survives to this temperature.", "The force constants were fitted to the forces in 78 randomly displaced supercells, with Born charges found by perturbation theory with r²SCAN.", "The strongest bonds set the cubic forces' share, which says little of a loosely held atom.", "The carriers' medians are weighted by the heat that each mode carries, and that of the free path needn't be the product of the other two. These medians follow whichever modes still carry the heat, so more scattering can raise them.", "The carriers' speed along a direction is only its part that way, and the figures that name no direction are of the mean.", "Branches are counted from the lowest at each wavevector.", "The phonons' mesh has 390 wavevectors, and a listed mode's share of the heat is that of all its equivalent wavevectors together. The modes nearest Γ also stand for the longer waves that the mesh misses, so their shares, and those of the lowest frequencies, depend on the mesh. The four-phonon rates are sampled at random, so the lifetime and share of a mode that is scattered mostly that way can be far off.", "Tunnelling between branches is in the conductivity, and is left out of the shares of the heat and of the medians.", "An element's sites are numbered in the order in which the structure lists them.", "Wavevectors q are in the reciprocal axes of the conventional cell. After ≡ comes the shortest equivalent one.", "The remaining notes are on the crystal's structure and ground state.", "The gap in r²SCAN+rVV10 is typically 20 to 30% too narrow, by our tests."], "caution": "Some of these results are doubtful; see the notes after them.", "values": {"conductivity_W_per_m_K": 0.9, "conductivity_by_axis_W_per_m_K": {"a": 1.3, "b": 0.6, "c": 0.79}, "isotopically_pure_conductivity_W_per_m_K": 0.9, "conductivity_in_100_nm_grains_W_per_m_K": 0.74, "conductivity_by_axis_within_one_100_nm_grain_W_per_m_K": {"a": 1.1, "b": 0.45, "c": 0.63}, "frequency_below_which_heat_is_carried_in_100_nm_grains_cm-1": {"50%": 42, "90%": 197}, "percent_of_heat_by_the_lowest_three_branches_in_100_nm_grains": 50, "lattice_thermal_diffusivity_mm2_per_s": 0.59, "isochoric_heat_capacity_MJ_per_m3_K": 1.53, "heat_carriers": {"median_free_path_nm": 13, "median_speed_km_per_s": 2.1, "median_lifetime_ps": 6.2, "percent_of_heat_capacity_that_carries_half_the_heat": 0.48}, "heat_carriers_along_the_best_direction": {"median_speed_km_per_s": 1.5, "median_lifetime_ps": 2.5, "percent_of_heat_capacity_that_carries_half_the_heat": 1.3}, "heat_carriers_along_the_worst_direction": {"median_speed_km_per_s": 2.0, "median_lifetime_ps": 15, "percent_of_heat_capacity_that_carries_half_the_heat": 0.06}, "frequency_below_which_heat_is_carried_cm-1": {"50%": 33, "90%": 144}, "percent_of_heat_by_frequency_cm-1": {"0 to 25": 37, "25 to 50": 29, "50 to 75": 8, "75 to 100": 7, "100 to 125": 5, "125 to 150": 3, "150 to 175": 1, "175 to 200": 2, "200 to 225": 3, "over 225": 5}, "percent_of_heat_by_branch": {"1": 16, "2": 28, "3": 17, "4": 4, "5": 3, "6": 2, "7 to 54": 31}, "modes_that_carry_the_most_heat": [{"branch": 2, "at": "q = (0, 1/3, 0)", "equivalent_wavevectors": 2, "frequency_cm-1": 15, "speed_km_per_s": 2.5, "lifetime_ps": 72, "percent_of_heat": 5.8}, {"branch": 3, "at": "q = (0, 0, 1/5)", "equivalent_wavevectors": 2, "frequency_cm-1": 20, "speed_km_per_s": 3.7, "lifetime_ps": 29, "percent_of_heat": 4.2}, {"branch": 3, "at": "q = (0, 1/3, 1/5)", "equivalent_wavevectors": 4, "frequency_cm-1": 31, "speed_km_per_s": 3.4, "lifetime_ps": 15, "percent_of_heat": 3.6}, {"branch": 1, "at": "q = (1/13, 0, 0)", "equivalent_wavevectors": 2, "frequency_cm-1": 16, "speed_km_per_s": 2.5, "lifetime_ps": 40, "percent_of_heat": 3.5}, {"branch": 1, "at": "q = (1/13, 0, 1/5)", "equivalent_wavevectors": 4, "frequency_cm-1": 19, "speed_km_per_s": 2.3, "lifetime_ps": 30, "percent_of_heat": 3.4}, {"branch": 2, "at": "q = (1/13, 0, 1/5)", "equivalent_wavevectors": 4, "frequency_cm-1": 20, "speed_km_per_s": 2.3, "lifetime_ps": 27, "percent_of_heat": 3.0}, {"branch": 2, "at": "q = (0, 1/3, 1/5)", "equivalent_wavevectors": 4, "frequency_cm-1": 21, "speed_km_per_s": 2.5, "lifetime_ps": 20, "percent_of_heat": 2.8}, {"branch": 2, "at": "q = (1/13, 1/3, 1/5)", "equivalent_wavevectors": 8, "frequency_cm-1": 23, "speed_km_per_s": 2.0, "lifetime_ps": 16, "percent_of_heat": 2.6}], "heat_capacity_weighted_anharmonic_linewidth_percent_of_frequency": 6.3, "that_linewidth_without_four_phonon_scattering_percent": 3.8, "cubic_forces_at_classical_thermal_displacements_percent_of_harmonic": 20, "four_phonon_percent_of_heat_carrying_phonons_scattering": 21, "tunnelling_percent_of_conductivity": 24}, "structure": {"cell": {"a": 3.963, "b": 18.193, "c": 12.611}, "sites": [["Ba", "4a", 0, 0.1166, 0], ["Ba", "4a", 0, 0.1289, 0.3721], ["In", "4a", 0, 0.215, 0.659], ["Ga", "4a", 0, 0.4383, 0.2477], ["S", "4a", 0, 0.052, 0.6467], ["S", "4a", 0, 0.2899, 0.0249], ["S", "4a", 0, 0.3157, 0.3016], ["S", "4a", 0, 0.3512, 0.6839], ["S", "4a", 0, 0.4989, 0.4009]], "relaxed_in": "r²SCAN+rVV10", "starting_structure": "a calculated one from the Alexandria database"}, "ground_state": {"method": "r²SCAN+rVV10", "program": "dft", "energy_above_hull_meV_per_atom": 29, "magnetic_order": "none"}, "notes_on_the_results": {"notes": ["The conductivity would be 30% higher without four-phonon scattering, and unchanged in the relaxation-time approximation.", "Our own correction for the longest sound waves, which phono3py's mesh samples poorly, gives 12% of the conductivity.", "The grains' walls are taken to scatter every phonon. The conductivity in grains includes 0.22 W/(m K) of tunnelling, which was calculated again with the walls' scattering added to the modes' widths. The values by axis within one grain include tunnelling.", "Tunnelling isn't calculated again for the mean values without four-phonon scattering and with one isotope of each element, but is held at 0.22 W/(m K).", "By the fitted force constants, the lowest optical mode at Γ is 42 cm⁻¹, with 33% of its kinetic energy on Ba (20% on Ba1 and 13% on Ba2), 28% on In, 27% on S and 13% on Ga; and the lowest mode of the waves that double the cell, at the zone-boundary point q = (1, 0, 0) ≡ (0, 1, 0), is 27 cm⁻¹, moving the atoms mostly along c, with 59% of its kinetic energy on Ba (35% on Ba2 and 24% on Ba1), 23% on In and 17% on S. Under 40 cm⁻¹ the fit can be off by tens of cm⁻¹, and can hide a weak instability. A mode can be low because its atoms are heavy, so these shares needn't show which atom is held most loosely.", "At 300 K its phonons are strongly damped. Heat then also shifts their frequencies, which is left out, and can change the value by a third or more.", "A separate calculation of its harmonic spectrum, by frozen waves, found no imaginary mode at its own wavevectors."]}, "run_times": {"this_property": ["Drawing of randomly displaced supercells: 1 s on 4 vCPUs (AMD EPYC).", "r²SCAN+rVV10 single point, 82 runs: from 10 s (54 atoms, 2×2×2 k-mesh) to 54 s (90 atoms, 4 k-points) on 16 vCPUs, summing to 24 min.", "r²SCAN DFPT permittivity and Born charges with their ground state (18 atoms, 40 k-points, further k-points of its own for the field's response): 46 s on 16 vCPUs (AMD EPYC).", "phono3py and FourPhonon, phonon Boltzmann transport with three-phonon scattering and randomly sampled four-phonon processes, after a fit of force constants to given forces (18 atoms, 390 three-phonon q-points): 5.9 min on 16 vCPUs (AMD EPYC).", "Together these used 8.3 vCPU-hours."]}}